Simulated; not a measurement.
{"formula": "Sc6MgIr5", "space_group": "Immm", "property": "optical response and colour of a metal", "method": {"name": "r²SCAN", "program": "dft", "known_error": "In our tests on 21 metals, its reflectance near 633 nm missed the measured one by 4 percentage points in the median, but by 19 to 28 in copper, TiN and AuAl₂, and in an earlier test by 38 in VN."}, "notes": ["The spectrum is that of independent particles, without local fields or spin–orbit coupling. The free electrons' damping isn't calculated, but taken as 0.1 eV. The transitions between bands are smeared by 0.1 eV, and their lifetimes, which would smooth peaks and dips, are left out.", "A reflectance is a flat surface's at normal incidence, and the colour is that of its mirror reflection in daylight. They and ε are means over polarisations. The film is free-standing and has that mean ε, and the sunlight is AM1.5G. The sphere is far smaller than the wavelength, and a value for a range is a mean over photon energy.", "The lowest plasmon is taken as the first energy at which ε₁ rises through zero with an ε₂ under 2, or under 5 if that zero is sharp. The strongest peak of energy loss can lie far higher. Over 8 eV ε₁ often grazes zero, so the plasmon can be many eV wide, and another zero could have counted. Its energy hasn't been tested against measurement."], "values": {"unscreened_plasma_energy_of_free_electrons_eV": 3.01, "least_unscreened_plasma_energy_over_polarisations_eV": 2.89, "polarisation_of_plasmon_and_onset": "none, as they are those of the mean ε", "lowest_plasmon_eV": 13.17, "interband_onset_eV": null, "reflectance_percent": {"450 nm": 36, "550 nm": 44, "633 nm": 57, "650 nm": 60}, "permittivity_at_633_nm": {"ε1": -5.6, "ε2": 11}, "interband_ε2": {"0.5 eV": 44, "0.75 eV": 52, "1 eV": 83, "1.25 eV": 49, "1.5 eV": 25, "2 eV": 11, "3 eV": 8.9, "5 eV": 15}, "plasmonic_quality_−ε1/ε2_at_633_nm": 0.51, "colour_CIELAB": {"L*": 73, "a*": 7, "b*": 11, "C*": 13}, "sunlight_absorbed_by_an_opaque_piece_percent": 41, "daylight_through_a_10_nm_film_percent": 41, "width_of_hyperbolic_range_eV": 0.0, "absorption_of_a_small_sphere_in_water_um2_per_um3": {"400 to 700 nm": 20, "700 to 1350 nm": 3.9}, "mean_interband_ε2_from_800_to_2500_nm": 52}, "structure": {"cell": {"a": 4.6, "b": 6.447, "c": 13.86}, "sites": [["Sc", "4g", 0, 0.261, 0], ["Sc", "8l", 0, 0.2447, 0.3288], ["Mg", "2b", 0, 0.5, 0.5], ["Ir", "2c", 0.5, 0.5, 0], ["Ir", "4i", 0, 0, 0.1624], ["Ir", "4j", 0.5, 0, 0.333]], "relaxed_in": "r²SCAN", "starting_structure": "a calculated one from the Alexandria database"}, "ground_state": {"method": "r²SCAN", "program": "dft", "energy_above_hull_meV_per_atom": 15, "magnetic_order": "none"}, "notes_on_the_results": {"notes": ["The free electrons' plasma energy is 3.01 eV (3.1 along a, 2.9 along b and 3.0 along c). The mean ε₁ first rises through zero at 0.47 eV, but with an ε₂ of 55 that is too damped to count as a plasmon. The lowest zero that is sharp, or has little loss, is the plasmon at 13.17 eV.", "Up to 8 eV, the mean ε₂ of the transitions between bands has local peaks of 83 at 1.0 eV and 20 at 4.6 eV. It is already over 1 at 0.3 eV, the lowest energy that is looked at, so no onset is given. A clear window, in which it stays under 1 just above the plasmon, is looked for only where the plasmon lies under 5 eV.", "At 633 nm, depending on the polarisation, it reflects 60% along a, 54% along b and 57% along c, a contrast of 5 points by the unrounded values.", "Between 0.5 and 5 eV, a small sphere of it in water absorbs with its most prominent peak at 2.31 eV, where its cross-section for each volume is 24 μm² per μm³ and ε is −0.67 + 8.5i for the polarisation that absorbs most. By 5 eV that cross-section has risen further, to 37. The sphere's plasmon needs ε₁ near −3.5 and a small ε₂.", "From 0.83 eV to 1.05 eV, ε₁ is negative for one polarisation and positive for another, and that is the widest of several such stretches. But to count as hyperbolic it has to be larger in size than ε₂ in both, and no such range is 0.05 eV wide. Within that stretch it comes nearest at 1.02 eV, where ε is 18 + 104i along a, −8.4 + 57i along b and 8.3 + 89i along c."]}, "run_times": {"this_property": ["r²SCAN single point with independent-particle optics (12 atoms, 320 k-points, 160-point k-mesh for the optics, 197 bands, k·p interpolation between the k-points): 3.0 min on 4 vCPUs (AMD EPYC)."]}}